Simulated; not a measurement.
{"formula": "CdSiAs2", "space_group": "I-42d", "property": "an insulator's band gap by Slater's half-occupation idea, a semilocal stand-in for GW", "method": {"name": "the DFT-1/2 method, starting from the crystal as relaxed in r²SCAN", "program": "VASP 6.6.1; Quantum ESPRESSO 7.5 for the free atoms' tabulated potentials", "run_in": "PBEsol-1/2", "in_general": "Ferreira, Marques and Teles's method (2008) adds to PBEsol the change in an atom's potential on losing half an electron, cut off to give the widest gap. It is self-consistent, without spin–orbit coupling. Against Tran and Blaha's measured gaps (2017), ours average 0.3 eV too wide for 32 semiconductors (at worst 1.0), and too narrow for five wide-gap oxides (0.5), seven wide-gap halides (1.0), and copper(I) oxide and halides (0.9). Quantum ESPRESSO's atomic code gives that change in the potential, and VASP the levels. Our own scripts trim the change, add it to the PAW data, choose the shells and radii, and find the band edges.", "caveats": ["Its base functional and its rule for d shells were kept here partly because the alternatives overshot measured gaps further, and this crystal may have been among those compared."]}, "values": {"band_gap_in_PBEsol-1/2_in_eV": 1.46, "excess_of_the_least_direct_gap_over_the_band_gap_in_PBEsol-1/2_in_eV": 0}, "structure": {"cell": {"a": 5.918, "c": 10.937}, "sites": [["Cd", "4a", 0, 0, 0], ["Si", "4b", 0, 0, 0.5], ["As", "8d", 0.2905, 0.25, 0.125]], "relaxed_in": "r²SCAN", "starting_structure": "a calculated one from the Materials Project"}, "notes_on_the_results": {"notes": ["Band gap in PBEsol-1/2, by VASP, on the structure that r²SCAN gave: 1.46 eV, direct, at Γ.", "In plain PBEsol, the valence top's projection on the atoms' orbitals is 85% As p. Half an electron was taken from As 4p.", "The radius was scanned on a coarser k-mesh, where plain PBEsol gives a gap of 0.53 eV. With As 4p's potential cut off at 1.76, 2.06 and 2.41 Å, the gap is 1.26, 1.45 and 1.22 eV, so 2.04 Å was taken, at the peak of a curve through those.", "With the correction, the projection is 85% As p at the valence top, and 41% As s, 26% Si s and 26% Cd s at the conduction bottom.", "Band gap in r²SCAN itself, by our DFT code in the ground state: 1.09 eV, direct, at Γ."]}, "run_times": {"this_calculation": ["VASP, PBEsol-1/2 ground state and band-edge search, with the coarser runs that choose the correction (8 atoms, 75 k-points): 83 s on 16 vCPUs (AMD EPYC)."]}}